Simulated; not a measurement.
{"material": "amorphous Ni₆₁Nb₂₁B₉Ta₉", "family": "amorphous metals", "design": {"base": "Ni", "second": "B", "second_percent": 9, "third": "Nb", "third_percent": 21, "fourth": "Ta", "fourth_percent": 9}, "nominal_atomic_percent": {"B": 9.0, "Nb": 21.0, "Ni": 61.0, "Ta": 9.0}, "method": "One cell of this glass, which learned potentials quenched from the melt and DFT then relaxed. One cell's values scatter about the glass's. So fast a quench leaves more disorder than a real glass has, and the composition may really crystallise or unmix. VASP then calculated the cells in r²SCAN at one k-point, without spin. A cell counts as relaxed if no force is over 0.15 eV/Å. For the moduli, our DFT code relaxed the atoms of this cell further, to a tolerance of 0.01 eV/Å, in r²SCAN at one k-point, at VASP's volume and with spin treated as in VASP. Atoms moved by up to 1.13 Å, so the moduli are of a slightly different structure from the other values'. Our DFT code then relaxed the atoms again under each of six strains, at ±1%. A cell gives no moduli if an atom then moves by over 0.15 Å. One k-point is coarse for a metal, so a finer mesh could move the moduli either way. The moduli are Voigt's averages, an upper bound. Neighbours are counted within the mean of their solid-angle shells (but within 0.4 Å of the sum of their covalent radii for a pair of B or P with B, Si, P or Ge), and their means are over the atoms. The mean bond length averages each kind of bond's median. The formation energy is from the elements' crystals and molecules, whose runs had their own cutoff and k-meshes, with no correction.", "check_against_measurements": {"summary": "Against measurements on amorphous metals, this method's mean error, and its root-mean-square error in a change, were: density 3% high and 9% (31 cases); Young's modulus 9% low and 17% (58 cases, and 2 with no value). Over amorphous materials of all sorts, they were 1% high and 2% for 50 bond lengths, and 1% high and 13% for 53 coordination numbers. No formation energy or thermal conductivity was compared. Magnetisations were compared almost only for alloys rich in Fe, Co and Ni. The spins start parallel, so a dilute alloy can keep a moment here and really be no ferromagnet, as Co₄₅Y₅₅ did, with 0.12 T. Moduli for which DFT relaxed the atoms under strain, as here, weren't compared with measurements. In those that were, a learned potential proposed how the atoms shift, which relaxes them less fully, and so gives stiffer values. So this record's method is probably further below measured moduli, on average, than that comparison shows.", "properties": {"density": {"bar": "missed, with an error in a change of 9%, against a bar of 5.5% and 80% for predicting no change", "least_change_taken_as_resolved": "10%"}, "Young's modulus": {"bar": "unchecked", "least_change_taken_as_resolved": "22%"}}}, "atoms_in_the_cell": {"B": 9, "Nb": 22, "Ni": 62, "Ta": 9}, "density_g_per_cm3": 9.739, "youngs_modulus_gpa": 142.395, "mean_coordination": 11.784, "mean_bond_length_angstrom": 2.578, "formation_energy_ev_per_atom": -0.153, "bulk_modulus_gpa": 215.992, "shear_modulus_gpa": 51.217, "failures": [], "structure_from_the_learned_potential": {"cubic_cell_side_angstrom": 10.818, "positions_angstrom": {"B": [[6.24, 4.543, 6.376], [0.64, 0.335, 2.562], [8.676, 5.121, 3.616], [6.83, 7.875, 7.535], [5.103, 3.494, 9.405], [1.705, 9.174, 4.762], [7.63, 2.403, 10.007], [9.879, 8.144, 1.074], [4.22, 7.173, 7.117]], "Nb": [[10.655, 2.21, 5.503], [5.424, 5.682, 8.272], [7.012, 7.121, 3.911], [9.651, 2.848, 8.148], [5.473, 8.474, 1.839], [2.801, 0.388, 3.52], [9.882, 8.755, 3.479], [9.287, 7.494, 7.846], [7.991, 9.684, 1.775], [1.745, 0.639, 0.402], [4.178, 4.178, 0.869], [1.68, 10.191, 6.921], [4.786, 9.188, 8.195], [9.572, 10.621, 7.313], [8.538, 4.213, 5.804], [3.97, 8.371, 4.019], [1.676, 3.004, 7.725], [0.972, 6.872, 4.475], [2.747, 7.251, 9.076], [4.327, 3.091, 7.088], [4.631, 0.15, 10.484], [2.565, 5.544, 6.828]], "Ni": [[0.85, 7.353, 7.447], [1.829, 5.359, 0.306], [5.726, 2.807, 2.653], [0.691, 2.933, 10.172], [8.9, 8.944, 10.268], [9.525, 0.59, 2.939], [3.96, 10.234, 5.758], [4.922, 1.125, 4.385], [6.395, 8.903, 10.492], [10.582, 4.634, 4.21], [10.508, 8.786, 5.894], [7.795, 1.091, 8.449], [5.809, 0.31, 2.07], [7.966, 8.624, 5.98], [3.288, 4.672, 9.261], [6.888, 6.646, 1.038], [0.922, 0.936, 8.759], [2.536, 9.932, 9.296], [8.572, 5.165, 8.376], [6.927, 3.369, 7.902], [7.253, 6.313, 6.385], [8.771, 10.538, 4.982], [10.712, 5.128, 6.671], [5.565, 1.542, 8.763], [5.571, 8.269, 5.983], [7.464, 9.516, 8.398], [2.552, 1.657, 5.636], [3.479, 0.793, 7.835], [6.858, 4.547, 10.12], [3.879, 1.639, 1.574], [6.645, 4.592, 4.16], [2.041, 3.073, 1.234], [7.137, 7.076, 9.342], [8.978, 6.649, 2.382], [9.158, 3.626, 10.559], [10.564, 1.889, 1.38], [0.169, 7.443, 10.047], [1.777, 3.979, 5.173], [3.331, 2.324, 9.911], [5.891, 2.429, 0.226], [1.672, 8.786, 0.353], [1.489, 9.061, 2.787], [9.113, 3.035, 3.274], [6.401, 9.7, 4.104], [0.174, 9.524, 9.091], [5.002, 5.848, 5.619], [4.862, 6.336, 10.731], [2.804, 8.075, 6.178], [8.046, 1.874, 1.367], [6.164, 2.749, 5.538], [1.124, 2.32, 3.394], [0.477, 6.915, 1.739], [5.013, 5.792, 2.733], [9.321, 6.654, 5.06], [0.473, 10.798, 4.575], [3.47, 9.913, 1.658], [10.548, 10.011, 1.128], [1.944, 4.918, 2.738], [8.249, 1.776, 6.217], [3.161, 6.019, 4.328], [7.14, 0.308, 10.586], [4.02, 8.562, 10.595]], "Ta": [[3.831, 3.514, 3.974], [0.437, 5.219, 9.071], [6.313, 0.142, 6.445], [7.407, 4.356, 1.765], [10.604, 4.373, 1.68], [9.007, 6.198, 10.731], [2.954, 7.095, 1.716], [7.357, 1.304, 3.818], [9.64, 0.781, 10.205]]}}, "structure_relaxed_by_dft": {"cubic_cell_side_angstrom": 10.81, "positions_angstrom": {"B": [[6.258, 4.332, 6.398], [0.599, 0.421, 2.406], [8.739, 5.032, 3.651], [6.797, 8.036, 7.305], [5.037, 3.575, 9.297], [1.35, 9.038, 4.782], [7.81, 2.664, 9.936], [9.822, 8.081, 1.148], [4.156, 7.139, 6.99]], "Nb": [[10.633, 2.079, 5.667], [5.338, 5.645, 8.162], [7.04, 6.832, 3.947], [9.631, 2.803, 8.281], [5.434, 8.32, 2.063], [2.7, 1.092, 3.086], [10.004, 8.722, 3.518], [9.251, 7.43, 7.819], [7.941, 9.513, 1.794], [1.719, 0.662, 0.288], [4.321, 4.259, 0.79], [1.613, 10.201, 6.897], [4.796, 9.028, 8.165], [9.494, 10.535, 7.484], [8.532, 4.119, 5.86], [3.733, 9.455, 4.149], [1.597, 3.086, 7.768], [1.04, 6.786, 4.496], [2.724, 7.291, 8.994], [4.191, 3.078, 7.081], [4.645, 0.131, 10.236], [2.541, 5.59, 6.577]], "Ni": [[0.852, 7.374, 7.381], [1.982, 5.4, 0.396], [5.639, 2.697, 2.486], [0.847, 3.078, 10.253], [8.877, 8.866, 10.278], [9.462, 0.529, 2.8], [4.123, 10.696, 6.339], [4.925, 0.971, 4.352], [6.329, 8.661, 10.566], [10.619, 4.535, 4.313], [10.419, 8.809, 5.934], [7.646, 1.093, 8.639], [5.818, 0.241, 2.088], [7.984, 8.452, 5.752], [3.166, 4.773, 9.155], [6.746, 6.501, 1.075], [0.688, 0.985, 8.733], [2.502, 9.864, 9.284], [8.59, 5.093, 8.447], [6.811, 3.296, 8.064], [7.246, 6.217, 6.507], [8.872, 10.56, 4.995], [10.691, 5.07, 6.739], [5.419, 1.157, 8.112], [5.442, 8.071, 5.729], [7.447, 9.46, 8.49], [2.45, 1.511, 5.616], [3.055, 0.987, 8.112], [6.839, 4.639, 10.118], [4.07, 1.645, 1.184], [6.675, 4.195, 4.191], [2.166, 3.084, 1.434], [7.075, 7.059, 9.149], [8.98, 6.618, 2.416], [9.274, 3.752, 10.685], [10.505, 2.029, 1.332], [0.162, 7.449, 10.158], [1.802, 3.787, 5.206], [3.339, 2.535, 9.905], [5.979, 2.35, 10.566], [1.723, 8.801, 0.39], [1.556, 9.337, 2.766], [9.108, 3.004, 3.229], [6.571, 9.593, 3.998], [0.164, 9.48, 9.131], [5.012, 5.549, 5.559], [4.805, 6.413, 10.522], [2.84, 8.236, 6.118], [7.914, 1.795, 1.295], [6.145, 2.418, 5.805], [0.747, 2.474, 3.389], [0.549, 7.0, 1.787], [5.055, 5.529, 2.788], [9.367, 6.519, 5.063], [0.606, 0.053, 4.456], [3.571, 10.009, 1.632], [10.54, 9.915, 1.084], [2.293, 5.034, 2.987], [8.268, 1.674, 6.391], [3.688, 6.904, 4.23], [7.112, 0.017, 10.659], [4.009, 8.583, 10.647]], "Ta": [[4.046, 3.59, 4.185], [0.429, 5.311, 9.128], [6.582, 10.546, 6.333], [7.446, 4.269, 1.802], [10.785, 4.537, 1.77], [8.89, 6.244, 10.75], [3.011, 7.233, 1.854], [7.35, 1.366, 3.844], [9.536, 0.735, 10.322]]}}, "run_times": ["tight r²SCAN relaxation in our DFT code, 6 runs (98 to 102 atoms): 30 to 159 s each on 16 vCPUs (AMD EPYC).", "r²SCAN relaxations in our DFT code at a strain of each sign, 24 runs (98 to 102 atoms): 52 to 411 s each on 16 vCPUs (AMD EPYC, Intel Xeon)."]}